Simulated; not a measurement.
{"formula": "Co13Ni2", "space_group": "P-1", "property": "plasma frequency and Fermi velocity", "method": {"name": "r²SCAN", "program": "The DFT code and BoltzTraP2 26.3.1", "known_error": "In our tests on 28 metals, its plasma frequencies missed the measured ones by 13% in the median and were mostly too high, most of all in the magnets Fe and FeSn, at 1.7 and 2.6 times the measured."}, "notes": ["These are the figures of the magnetic order that is given, and can change much with that order.", "The remaining notes are on the crystal's structure and ground state.", "r²SCAN puts the magnetic metals Cr, Fe and Co too low in energy beside many of their compounds, so one that has been made can seem unstable, most of all where that element is among its competing phases.", "r²SCAN can give a metal moments that are too large, or that the real one lacks, and can choose the wrong order."], "caution": "Some of these results are doubtful; see the notes after them.", "structure": {"cell": {"a": 4.642, "b": 6.092, "c": 6.256, "alpha": 72.1, "beta": 82.29, "gamma": 78.19}, "sites": [["Co", "1a", 0, 0, 0], ["Co", "2i", 0.1431, 0.4017, 0.6635], ["Co", "2i", 0.0674, 0.2045, 0.331], ["Co", "2i", 0.1985, 0.6027, 1.0032], ["Co", "2i", 0.3247, -0.0006, 0.6638], ["Co", "2i", 0.466, 0.398, 0.3293], ["Co", "2i", 0.3974, 0.1971, 1.0049], ["Ni", "2i", 0.2682, 0.8, 0.3334]], "relaxed_in": "r²SCAN", "starting_structure": "a calculated one from the Alexandria database"}, "values": {"plasma_frequency_eV": null, "rms_fermi_velocity_1e5_m_per_s": null, "resistivity_times_mean_free_path_1e-16_ohm_m2": null, "spin_polarisation_of_current_percent": null}, "ground_state": {"method": "r²SCAN", "program": "dft", "energy_above_hull_meV_per_atom": 22, "magnetic_order": "ferromagnetic"}, "notes_on_the_results": {"notes": ["The sums over the Fermi surface are at 300 K, without spin–orbit coupling. The plasma frequency is Drude's, unscreened. All electrons are taken to have one mean free path λ, which isn't calculated. Correlations that make electrons heavier are left out. The figures below failed a check, so they are only a guide, and aren't given as values.", "The plasma frequency is 6.91 eV at 10° from the normal to the bc plane, 6.77 at 13° from b and 6.54 at 17° from the normal to the ab plane, with a root mean square of 6.74. The root-mean-square velocity is 4.60 × 10⁵ m/s.", "The resistivity times λ is 6.98 × 10⁻¹⁶ Ω m² at 14° from a, 7.34 at 14° from the normal to the ac plane and 7.97 at 12° from the normal to the ab plane, with a harmonic mean of 7.41.", "The mean plasma frequency is 6.15 eV for the majority spin and 2.77 eV for the minority spin, which add in squares. In these sums the two spins have 0.13 and 0.77 states per eV and atom, with root-mean-square velocities of 10.9 and 2.04 × 10⁵ m/s. With one relaxation time, the current's spin polarisation is 66%, in favour of the majority spin.", "These figures aren't quite converged: between the two densest k-meshes that were used, the lowest, the middle and the highest plasma frequency differ by 0.31, 0.19 and 0.14 eV, and their root mean square by 3%.", "These figures fail our check of the slopes at some points, where the interpolated ones are about 7% too shallow.", "The remaining notes are on the crystal's structure and ground state.", "The crystal's relaxation moved far from the starting structure."]}, "run_times": {"this_property": ["r²SCAN single point with band energies, 96 runs (15 atoms, 576 k-points, spin-polarised): from 64 s (bands at 248 k-points) to 2.0 min (bands at 251 k-points) on 16 vCPUs (AMD EPYC), summing to 2.5 h.", "BoltzTraP2, band interpolation and Boltzmann transport, 3 runs (15 atoms): from 38 s (26 bands, 661 irreducible k-points) to 59 s (24 bands, 242 irreducible k-points) on 4 vCPUs, summing to 2.5 min.", "BoltzTraP2, band interpolation and Boltzmann transport, 2 runs (15 atoms, 27 bands): 1.7 min (4,960 irreducible k-points) and 9.6 min (14,042 irreducible k-points) on 32 vCPUs.", "Together these used 46 vCPU-hours."]}}